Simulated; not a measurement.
{"formula": "LiBF4", "space_group": "P3_121", "property": "Seebeck coefficient against doping and temperature", "of": {"carriers": "electrons"}, "method": {"name": "Boltzmann equation at a constant relaxation time, on r²SCAN's bands with spin–orbit coupling", "program": "The DFT code and BoltzTraP2 26.3.1", "known_error": "In our only tests with gaps over 1 eV in r²SCAN, on three oxides and TiCoSb, whose gaps reach 2.2 eV, it fell short of all 14 measured coefficients, typically by a third. Our checks add no k-points between the lines that a note describes, so a value can occasionally be off by several times what they show, above all where many bands cross near an edge, as in a supercell."}, "notes": ["Each mass is that of one parabolic band with as many electrons and the same conductivity or Seebeck coefficient.", "The values without an axis are for grains of all orientations side by side.", "While one sign of carrier conducts, the coefficient depends on how the relaxation time changes with energy, and not on its length. The second set of values has scattering in proportion to the density of states, which in doped crystals missed measurements by more, nearly always falling short, and sometimes had the wrong sign.", "The highest power factor is sought among the dopings of 10¹⁷ to 10²¹ per cm³ that give the coefficient the carriers' own sign, and leave the Fermi level within 0.5 eV of the gap.", "Doping only moves the Fermi level in the static crystal's bands, which is crude at 10²¹ per cm³. Phonon drag and polarons are left out, and whether the crystal can be so doped or so heated isn't calculated.", "The remaining notes are on the crystal's structure and ground state.", "The gap of a halide in r²SCAN is typically 25 to 35% too narrow, by our tests."], "structure": {"cell": {"a": 4.815, "c": 10.917}, "sites": [["Li", "3a", 0.4557, 0, "1/3"], ["B", "3b", 0.45, 0, "5/6"], ["F", "6c", 0.0889, 0.6628, 0.2657], ["F", "6c", 0.1529, 0.7418, 0.7983]], "relaxed_in": "r²SCAN", "starting_structure": "a measured one from the Crystallography Open Database"}, "values": {"net_doping_per_cm3": [1e+18, 1e+19, 1e+20, 1e+21], "seebeck_coefficient_microvolt_per_K": {"300 K": [-450, -256, -94, -21], "600 K": [-540, -343, -160, -43], "900 K": [-592, -395, -205, -64]}, "seebeck_coefficient_with_scattering_by_density_of_states_microvolt_per_K": {"300 K": [-407, -215, -67, -10], "600 K": [-495, -299, -123, -25], "900 K": [-547, -350, -164, -39]}, "seebeck_coefficient_by_axis_microvolt_per_K": {"a": {"300 K": [-450, -257, -94, -22], "600 K": [-540, -344, -160, -44], "900 K": [-593, -396, -206, -65]}, "c": {"300 K": [-450, -256, -94, -20], "600 K": [-540, -343, -159, -40], "900 K": [-590, -393, -202, -62]}}, "conductivity_over_relaxation_time_1e18_per_ohm_m_s": {"300 K": [0.039, 0.39, 3.9, 34], "600 K": [0.039, 0.38, 3.8, 34], "900 K": [0.038, 0.38, 3.8, 34]}, "conductivity_over_relaxation_time_by_axis_1e18_per_ohm_m_s": {"a": {"300 K": [0.039, 0.39, 3.8, 36], "600 K": [0.038, 0.38, 3.8, 36], "900 K": [0.038, 0.38, 3.8, 36]}, "c": {"300 K": [0.039, 0.39, 3.9, 30], "600 K": [0.039, 0.39, 3.8, 31], "900 K": [0.038, 0.38, 3.8, 32]}}, "fermi_level_above_the_conduction_band_bottom_eV": {"300 K": [-0.07, 0.0, 0.1, 0.49], "600 K": [-0.2, -0.07, 0.08, 0.48], "900 K": [-0.34, -0.16, 0.05, 0.47]}, "conductivity_mass_in_electron_masses": {"300 K": [0.72, 0.72, 0.73, 0.83], "600 K": [0.73, 0.73, 0.74, 0.82], "900 K": [0.74, 0.74, 0.75, 0.82]}, "seebeck_mass_in_electron_masses": {"300 K": [0.72, 0.72, 0.72, 0.71], "600 K": [0.72, 0.72, 0.72, 0.72], "900 K": [0.72, 0.72, 0.72, 0.73]}, "highest_power_factor_over_relaxation_time_1e10_W_per_m_K2_s": {"300 K": 3.6, "600 K": 9.9, "900 K": 18}, "doping_at_that_power_factor_per_cm3": {"300 K": 5e+19, "600 K": 1e+20, "900 K": 3e+20}, "seebeck_coefficient_at_that_power_factor_microvolt_per_K": {"300 K": -130, "600 K": -133, "900 K": -137}, "gap_of_these_bands_eV": 9.41}, "ground_state": {"method": "r²SCAN", "program": "dft", "energy_above_hull_meV_per_atom": 5, "magnetic_order": "none"}, "notes_on_the_results": {"notes": ["The bands have a gap of 9.41 eV, against a gap of 9.42 eV without spin–orbit coupling.", "Within 0.3 eV of their bottom, the conduction bands have minima at Γ (one valley).", "The sums count the calculated bands' states within 1.2 eV of the band edges, with BoltzTraP2's limit on the Fermi function's argument (fd._FD_XMAX) set to 60. For the second set, our script finds the mean squared velocity at each energy in bins of 0.005 meV, on up to eight randomly shifted k-meshes.", "BoltzTraP2 interpolated the bands from 174 k-points that symmetry leaves distinct, and misses further points near the edges by about 1 meV. The crystal's lattice planes lie up to 10.9 Å apart, so each k-point near a band edge was put on a line of 12 across the zone, at right angles to those planes. As a check, the sums were repeated with lines of half as many, and with a Fourier series that is smoother from one line to the next, each time with other random shifts. That changes the given tables of Seebeck coefficients and conductivities by 5% or less, with a coefficient's size taken as at least 86 μV/K and at most 500.", "The remaining notes are on the crystal's structure and ground state.", "The crystal lies 5 meV per atom above another structure of this formula, one from our own calculations in space group Cmcm."]}, "run_times": {"this_property": ["r²SCAN+SOC single point with band energies, 3 runs (18 atoms, 75 k-points): from 7 s (bands at 3 k-points) to 22 s (bands at 67 k-points) on 16 vCPUs (AMD EPYC), summing to 42 s.", "r²SCAN+SOC single point with band energies (18 atoms, 75 k-points, bands at 119 k-points): 2.4 min on 16 vCPUs (Intel Xeon).", "BoltzTraP2, band interpolation and Boltzmann transport, 3 runs (18 atoms, 38 bands): from 78 s (174 irreducible k-points) to 87 s (99 irreducible k-points) on 4 vCPUs (AMD EPYC), summing to 4.2 min.", "BoltzTraP2, band interpolation and search for valleys (18 atoms, 38 bands, 61 irreducible k-points): 4 s on 4 vCPUs (AMD EPYC).", "Together these used 66 vCPU-minutes."]}}